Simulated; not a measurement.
{"title": "Selective deposition: a molecule's loss from a full layer of IMe [1,3-dimethylimidazol-2-ylidene] on bare Ru(0001), by H₂ [hydrogen]", "notation": "A star marks what is bound to the surface. Where an atom or a bond is called the face's, it may be the layer's.", "scope": "Only a few sorts of loss were searched, and “the by-product” is whatever leaves the layer. The co-reactant has to react within the layer. Any that splits elsewhere on the metal and diffuses in is left out. No other isomer of what leaves was searched.", "series": [{"series": "Selective deposition: a molecule's loss from a layer of IMe [1,3-dimethylimidazol-2-ylidene] on each surface, by H₂ [hydrogen]", "what_changes": "the surface"}, {"series": "Selective deposition: a molecule's loss from a layer of each inhibitor on bare Ru(0001), by H₂ [hydrogen]", "what_changes": "the inhibitor"}, {"series": "Selective deposition: a molecule's loss from a layer of IMe [1,3-dimethylimidazol-2-ylidene] on bare Ru(0001), by each co-reactant", "what_changes": "the co-reactant"}], "method": {"slab": "The slab was cut from the bulk crystal, with 4 atomic layers. The lowest 2 are held at the bulk's places. Its pattern was then repeated in a wider cell. It carries a layer of C₅H₇N₂ from IMe, held by C–Ru bonds (IMe → C₅H₇N₂* + ½ H₂), with 6 in the cell, or 3.8 per nm². Learned potentials proposed that packing, and it's full by our own criterion. For each sort of loss up to three molecules were tried, from the half that the potential finds better held (or the nearest pairs, for a disulfide), and the easiest is given. A weaker one may go sooner, and the last ones later. For this record DFT relaxed all but the 50 held atoms of the slab's 184 (Ru₁₀₀C₃₀H₄₂N₁₂), in a periodic cell of 13.49 by 13.49 Å at 120° (1.57 nm²) that is 27.5 Å high.", "dft": "Plane-wave PAW DFT, with a cutoff of 510 eV (around which the plane waves fade out), a 2×2 mesh of k-points shifted from Γ by 0.5 and 0.5 of a step, Gaussian smearing of 0.2 eV and a dipole correction. Each gas is one molecule in a box, at the same cutoff. Structures were converged on r²SCAN+rVV10's own forces, to 0.03 eV/Å unless a doubt says otherwise, by our optimiser, in which a learned potential only chooses the next point. Each energy is then a single point with a search for lower electronic states, magnetic ones included. The values in optB88-vdW, rev-vdW-DF2 and RPBE are such single points on r²SCAN+rVV10's structures, and not those methods' own minima or saddles. RPBE has no dispersion term, so can put a state that dispersion binds, as it does a large adsorbed molecule, far too high.", "search_for_poses": "The bound state is the lowest unreacted one that the searches for reactions met, so only places near the reacting sites were tried.", "search_for_reactions": "The sorts of reaction were chosen by rule, from the molecule's groups and the face's sites. Each was searched with the potential PET-MAD (PET-MAD-S 1.6, learned from r²SCAN without spin), with D3(BJ) added, from many docked starts at a few sites of each kind, by climbing from half-made bonds and by driving them. DFT followed the likeliest paths of the likeliest sorts, going by their tops and by how firmly their products are held. A product is its own path's, and a lower one may lie at another site. A saddle has a negative curvature in DFT, and was followed down on both sides. No barrier was searched for between the gas, the bound state and a path's own start. A lower path, or another reaction altogether, may exist.", "warnings": "The optimiser's points go through the program's interface for dynamics, which can warn of a trajectory's energy whenever the search jumps to an unrelated structure. A real change of electronic state at a given structure shows against its single point, and is then listed as a doubt.", "states": "All of these are r²SCAN+rVV10's, unless a key names another method. An atom's number is its place in the cell, and a bonded neighbour is any atom within about 1.3 times the sum of the covalent radii, which at a saddle can be a mere contact. Energies count from the surface before the step, with any arriving gas far away. An imaginary wavenumber is from DFT's curvature along a direction that the optimiser's model gave, so its size is a lower limit. Where a molecule has no bound empty level, its LUMO is a state of its box. The dipole is the whole cell's, and is positive where its positive end is on top. Lists of vibrations hold the other atoms still, and so can give a smaller imaginary one. Positions are those of the molecule and the atoms that hold it, with the vacuum along +z."}, "known_errors": ["This method's transition states missed our check against measurements: r²SCAN+rVV10 put 18 of 19, mostly of small molecules on silicon and metals, lower against the gas than experiments do, and was off by 0.38 eV on average (76% of their mean size, or 3.7 decades in a rate at 250 °C), and rev-vdW-DF2 by 0.30 eV (59%). A second check judged r²SCAN+rVV10's mean errors by pass marks that we fixed beforehand. Its measurements are mostly of small molecules, and its desorptions mostly of weakly bound ones, near 200 K. The 55 free-energy barriers to desorption from metals were 22% off, mostly too high, which passes, but is no better than guessing one value for all (rev-vdW-DF2 was 30% off, mostly too low, and misses). Without Au and Ag r²SCAN+rVV10's error is 32%, which would miss. The 31 on bare oxides and graphite were 18% off, which passes (rev-vdW-DF2 was 29% off, and misses). The 20 prefactors of desorption were 1.5 decades off, mostly too high, which only just passes, but is no better than guessing one value for all. The 16 free-energy barriers to a first reaction on metals were 26% off, mostly too low, which misses (rev-vdW-DF2 was 26% off, mostly too low, and misses). The 14 free-energy barriers to a layer's decomposition on metals were 51% off, mostly too high, which misses, and is no better than guessing one value for all (rev-vdW-DF2 was 50% off, and misses). The worst was four times too high, in a perfect layer that left its fragments no free site, and 3 more layers gave no value. The 10 chances that a precursor reacts at a collision were 4.2 decades off, too high in 8, which misses, and is no better than guessing one value for all (rev-vdW-DF2 was 4.0 decades off, too high in 8, and misses). About half of those references are our estimates from the dose that saturates a face, whereas the calculation is for its best site. The 12 chances that H₂ or CH₄ reacts at a collision with a metal were 1.6 decades off, too high in 12, which passes (rev-vdW-DF2 was 1.0 decades off, too high in 10, and passes). The 43 full layers' densities were 27% off, which misses. On metals the outcome was right for 42 of 43 molecules that react on heating, and 18 of 27 that leave whole, which misses. Another 5 of its slowest cases hadn't ended. No rate was checked for a precursor of Mo, Ru or Hf, on a native oxide, or for any precursor on a layer.", "Outside the rates, energies are electronic ones, extrapolated to no smearing, with no zero-point, thermal or entropy terms and no spin–orbit coupling. They hold for this slab and coverage, and the slab's size wasn't varied for this case.", "The layer is one small, perfect patch, and its neighbours' rearranging adds noise to every energy. A molecule beside a gap, a step or an earlier loss may go much sooner. One that has made further bonds to the face or to its neighbours, which this layer leaves out, may go much later.", "These are calculated steps on ideal slabs, and no forecast of whether or where a film grows, even where the methods agree. A rule that we built on such steps called 22 of 50 published cases of selective deposition rightly (44%), where always saying “no selectivity” gets 25."], "doubts": ["Some of these results are doubtful; see the notes after them."], "binding": {"value": {"quantity": "adsorption energy, which is negative where it binds. With its sign turned it's the barrier to desorption, if none lies in the way of adsorption", "eV": {"r²SCAN+rVV10": -0.06, "optB88-vdW": -0.08, "rev-vdW-DF2": -0.06, "RPBE": 0.01}, "agreement": "The slab's 3 methods with dispersion agree on the sign, and span 0.02 eV, about a value near zero."}, "held_by": "no bond or hydrogen bond, going by distances", "shortest_distances_Å": {"its H to the face's H": 2.63}, "states": {"the surface alone": {"bonded_neighbours_Å": {"H168": "C162 1.09", "C173": "H180 1.08, C174 1.36, N172 1.38"}, "bader_charges_e": {"H168": 0.0, "C173": 0.39}, "work_function_eV": 1.95, "dipole_e_Å": 2.77}, "the free molecule": {"bonded_neighbours_Å": {"H185": "H186 0.74"}, "bader_charges_e": {"H185": 0.0}, "homo_lumo_gap_eV": {"r²SCAN+rVV10": 10.91}}, "the bound molecule": {"bonded_neighbours_Å": {"H168": "C162 1.09", "C173": "H180 1.08, C174 1.36, N172 1.38", "H185": "H186 0.74"}, "bader_charges_e": {"H168": 0.01, "C173": 0.39, "H185": 0.01, "sum over the atoms from the gas": -0.01}, "work_function_eV": 1.95, "dipole_e_Å": 2.77}}, "vibrations": {"method": "r²SCAN+rVV10, harmonic, with imaginary wavenumbers written as negative", "moving_atoms": "H2", "zero_point_energy_less_the_reactants_eV": 0.04, "wavenumbers_per_cm": [4366, 303, 201, 119, 105, 55]}, "positions_Å": "C162 -6.21 3.41 15.20; H168 -5.87 3.81 16.16; N172 -8.66 6.84 15.09; C173 -8.54 6.67 16.45; C174 -8.95 5.40 16.72; H180 -8.19 7.46 17.09; H185 -6.06 5.68 18.00; H186 -5.67 5.56 18.62"}, "reactions": [{"sort": "the group's replacement by the co-reactant", "equation": "C₅H₇N₂* + H₂ → IMe + H*", "reacting_bonds": {"where_the_path's_search_began": "at a Ru atom bonded to one C and nine Ru, for the second molecule that was tried", "bonds_to_form": ["H186–C129"], "bonds_to_break": ["H185–H186"], "pairs_that_the_search_drew_together": ["H185–Ru91"], "bonds_free_to_break_or_stay": ["C129–Ru91", "C135–Ru100"]}, "outcome": "Two saddles were found on the path. The product has a lower form, which a learned potential found and DFT relaxed, and the way to it wasn't calculated.", "doubts": ["Some of these results are doubtful; see the notes after them."], "values": [{"quantity": "barrier, from the bound molecule to the highest saddle", "eV": {"r²SCAN+rVV10": 0.38, "optB88-vdW": 0.54, "rev-vdW-DF2": 0.49, "RPBE": 0.89}, "agreement": "The slab's 3 methods with dispersion span 0.16 eV, or 42% of r²SCAN+rVV10's value."}, {"quantity": "energy of the highest saddle, from the reactants apart", "eV": {"r²SCAN+rVV10": 0.33, "optB88-vdW": 0.45, "rev-vdW-DF2": 0.43, "RPBE": 0.9}, "agreement": "The slab's 3 methods with dispersion agree on the sign, and span 0.12 eV, or 36% of r²SCAN+rVV10's value. RPBE, without dispersion, has the same sign as r²SCAN+rVV10."}, {"quantity": "largest rise to a saddle on the path itself, between the two states that give it in r²SCAN+rVV10", "definition": "The energy of saddle 2 less that of intermediate 1. It's the path's largest rise from a minimum to a later saddle.", "eV": {"r²SCAN+rVV10": 0.57, "optB88-vdW": 0.6, "rev-vdW-DF2": 0.57, "RPBE": 0.48}, "agreement": "The slab's 3 methods with dispersion span 0.03 eV, or 5% of r²SCAN+rVV10's value."}, {"quantity": "reaction energy with all the products on the surface, from the reactants apart", "eV": {"r²SCAN+rVV10": -0.37, "optB88-vdW": -0.12, "rev-vdW-DF2": -0.2, "RPBE": 0.06}, "agreement": "The slab's 3 methods with dispersion agree on the sign, and span 0.25 eV, or 68% of r²SCAN+rVV10's value. RPBE, without dispersion, has the opposite sign to r²SCAN+rVV10."}, {"quantity": "reaction energy with the by-product in the gas, from the reactants apart", "eV": {"r²SCAN+rVV10": 1.47, "optB88-vdW": 1.46, "rev-vdW-DF2": 1.31, "RPBE": -1.08}, "agreement": "The slab's 3 methods with dispersion agree on the sign, and span 0.16 eV, or 11% of r²SCAN+rVV10's value. RPBE, without dispersion, has the opposite sign to r²SCAN+rVV10."}, {"quantity": "the same, with the product in its settled form", "eV": {"r²SCAN+rVV10": 1.34, "optB88-vdW": 1.31, "rev-vdW-DF2": 1.17, "RPBE": -1.19}, "agreement": "The slab's 3 methods with dispersion agree on the sign, and span 0.17 eV, or 13% of r²SCAN+rVV10's value. RPBE, without dispersion, has the opposite sign to r²SCAN+rVV10."}, {"quantity": "desorption energy of the by-product, which includes the surface's relaxation afterwards, with no barrier searched for", "eV": {"r²SCAN+rVV10": 1.84, "optB88-vdW": 1.58, "RPBE": -1.13}}], "notes": ["Where two minima follow each other on the path, the saddle between them wasn't located. They can differ in conformation or in bonding."], "states": [{"state": "the path's start", "is": "a minimum", "energy_eV": -0.06, "lengths_Å": {"H186–C129": 4.67, "H185–H186": 0.74, "H185–Ru91": 6.1, "C129–Ru91": 2.12, "C135–Ru100": 2.06}, "bonded_neighbours_Å": {"Ru91": "C129 2.12, 9 Ru at 2.56 to 2.74", "Ru100": "C135 2.06, 9 Ru at 2.66 to 2.76", "C129": "H137 1.09, H136 1.10, N130 1.46, Ru91 2.12", "C135": "N130 1.37, N133 1.38, Ru100 2.06", "H185": "H186 0.74", "H186": "H185 0.74"}, "bader_charges_e": {"Ru91": 0.13, "Ru100": 0.11, "C129": 0.15, "C135": 0.76, "H185": 0.01, "H186": -0.02, "sum over the atoms from the gas": -0.01}, "work_function_eV": 1.95, "dipole_e_Å": 2.77}, {"state": "saddle 1", "is": "a saddle", "energy_eV": 0.33, "lengths_Å": {"H186–C129": 2.56, "H185–H186": 0.77, "H185–Ru91": 3.28, "C129–Ru91": 2.12, "C135–Ru100": 2.06}, "angles_deg": {"H185–H186–C129": 83, "Ru91–C129–H186": 102}, "imaginary_wavenumber_per_cm": 369, "bonded_neighbours_Å": {"Ru91": "C129 2.12, 9 Ru at 2.58 to 2.74", "Ru100": "C135 2.06, 9 Ru at 2.65 to 2.75", "C129": "H136 1.09, H137 1.10, N130 1.45, Ru91 2.12", "C135": "N130 1.37, N133 1.38, Ru100 2.06", "H185": "H186 0.77", "H186": "H185 0.77"}, "bader_charges_e": {"Ru91": 0.13, "Ru100": 0.12, "C129": 0.18, "C135": 0.77, "H185": -0.02, "H186": -0.03}, "work_function_eV": 1.93, "dipole_e_Å": 2.78}, {"state": "intermediate 1", "is": "a minimum", "energy_eV": -0.71, "lengths_Å": {"H186–C129": 4.14, "H185–H186": 2.13, "H185–Ru91": 2.72, "C129–Ru91": 2.12, "C135–Ru100": 2.06}, "bonded_neighbours_Å": {"Ru91": "C129 2.12, 9 Ru at 2.58 to 2.75", "Ru100": "C135 2.06, 9 Ru at 2.66 to 2.75", "C129": "H137 1.09, H136 1.09, N130 1.46, Ru91 2.12", "C135": "N130 1.37, N133 1.38, Ru100 2.06", "H185": "Ru87 1.75, Ru86 1.82", "H186": "Ru81 1.80, Ru82 1.86, Ru86 1.88"}, "bader_charges_e": {"Ru91": 0.16, "Ru100": 0.12, "C129": 0.17, "C135": 0.77, "H185": -0.25, "H186": -0.26}, "work_function_eV": 1.96, "dipole_e_Å": 2.76, "other_bonds_since_the_reactants": "Ru81–H186, Ru82–H186, Ru86–H185, Ru86–H186 and Ru87–H185 formed"}, {"state": "intermediate 2", "is": "a minimum", "energy_eV": -0.59, "lengths_Å": {"H186–C129": 2.13, "H185–H186": 2.67, "H185–Ru91": 3.17, "C129–Ru91": 2.14, "C135–Ru100": 2.07}, "other_bonds_since_the_reactants": "Ru82–H185, Ru86–H185, Ru86–H186, Ru87–H185, Ru91–H186 and Ru95–H186 formed"}, {"state": "saddle 2", "is": "a saddle", "energy_eV": -0.14, "lengths_Å": {"H186–C129": 1.41, "H185–H186": 2.93, "H185–Ru91": 3.17, "C129–Ru91": 2.26, "C135–Ru100": 2.06}, "angles_deg": {"H185–H186–C129": 82, "Ru91–C129–H186": 50}, "imaginary_wavenumber_per_cm": 853, "bonded_neighbours_Å": {"Ru91": "H186 1.74, C129 2.26, 9 Ru at 2.58 to 2.75", "Ru100": "C135 2.06, 9 Ru at 2.67 to 2.77", "C129": "H137 1.09, H136 1.09, N130 1.44, Ru91 2.26", "C135": "N130 1.38, N133 1.38, Ru100 2.06", "H185": "Ru86 1.82, Ru87 1.86, Ru82 1.95", "H186": "Ru91 1.74, Ru95 1.99"}, "bader_charges_e": {"Ru91": 0.1, "Ru100": 0.12, "C129": 0.18, "C135": 0.75, "H185": -0.3, "H186": 0.0}, "work_function_eV": 1.89, "dipole_e_Å": 2.82, "other_bonds_since_the_reactants": "Ru82–H185, Ru86–H185, Ru87–H185 and Ru95–H186 formed"}, {"state": "the path's end", "is": "a minimum", "energy_eV": -0.37, "lengths_Å": {"H186–C129": 1.1, "H185–H186": 2.75, "H185–Ru91": 3.15, "C129–Ru91": 2.55, "C135–Ru100": 2.07}, "bonded_neighbours_Å": {"Ru91": "H137 1.99, 9 Ru at 2.55 to 2.74", "Ru100": "C135 2.07, 9 Ru at 2.67 to 2.77", "C129": "H136 1.09, H186 1.10, H137 1.12, N130 1.43", "C135": "N133 1.39, N130 1.39, Ru100 2.07", "H185": "Ru86 1.82, Ru87 1.85, Ru82 1.99", "H186": "C129 1.10"}, "bader_charges_e": {"Ru91": 0.01, "Ru100": 0.1, "C129": 0.31, "C135": 0.72, "H185": -0.3, "H186": 0.07}, "work_function_eV": 1.86, "dipole_e_Å": 2.84, "other_bonds_since_the_reactants": "Ru82–H185, Ru86–H185, Ru87–H185 and Ru91–H137 formed"}, {"state": "the surface after the step", "is": "a minimum", "lengths_Å": {"H185–Ru91": 3.17}, "bonded_neighbours_Å": {"Ru91": "9 Ru at 2.56 to 2.73", "Ru100": "9 Ru at 2.55 to 2.70", "H185": "Ru86 1.81, Ru87 1.84, Ru82 1.99"}, "bader_charges_e": {"Ru91": -0.05, "Ru100": -0.06, "H185": -0.3}, "work_function_eV": 2.15, "dipole_e_Å": 2.6, "other_bonds_since_the_reactants": "Ru82–H185, Ru86–H185 and Ru87–H185 formed"}, {"state": "the leaving gas", "is": "a molecule of C₅H₈N₂", "lengths_Å": {"H186–C129": 1.09}, "bonded_neighbours_Å": {"C129": "H186 1.09, H136 1.09, H137 1.09, N130 1.45", "C135": "N133 1.36, N130 1.36", "H186": "C129 1.09"}, "bader_charges_e": {"C129": 0.41, "C135": 0.79, "H186": 0.05}, "homo_lumo_gap_eV": {"r²SCAN+rVV10": 4.91}}, {"state": "the settled product", "bonded_neighbours_Å": {"Ru91": "H185 1.91, 9 Ru at 2.59 to 2.74", "Ru100": "9 Ru at 2.55 to 2.70", "H185": "Ru86 1.89, Ru91 1.91, Ru87 1.91"}, "bader_charges_e": {"Ru91": 0.01, "Ru100": -0.06, "H185": -0.3}, "work_function_eV": 2.16, "dipole_e_Å": 2.59}], "vibrations_at_its_top": {"method": "r²SCAN+rVV10, harmonic, with imaginary wavenumbers written as negative", "moving_atoms": "C5H9N2", "zero_point_energy_less_the_reactants_eV": 0.13, "wavenumbers_per_cm": [3822, 3267, 3244, 3136, 3119, 3078, 3016, 2973, 1584, 1486, 1470, 1463, 1428, 1404, 1365, 1330, 1294, 1261, 1192, 1148, 1111, 1091, 1063, 1034, 1009, 806, 798, 781, 700, 685, 660, 631, 623, 610, 548, 465, 420, 364, 348, 335, 281, 245, 219, 186, 167, 118, 94, -374]}, "positions_Å": {"saddle 1": "Ru91 8.13 7.77 12.32; Ru100 9.43 10.14 12.41; C129 8.36 7.69 14.43; N130 8.54 8.98 15.07; C131 8.42 9.19 16.42; C132 8.86 10.44 16.67; N133 9.26 10.97 15.46; C134 9.80 12.29 15.34; C135 9.08 10.06 14.43; H136 9.24 7.12 14.67; H137 7.51 7.19 14.91; H138 8.04 8.42 17.08; H139 8.93 11.01 17.58; H140 10.20 12.59 16.31; H141 10.61 12.29 14.61; H142 9.05 13.00 15.00; H185 8.61 5.13 14.21; H186 9.08 5.27 14.81", "the surface after the step": "Ru82 8.13 3.13 12.28; Ru86 9.44 5.47 12.31; Ru87 6.76 5.46 12.30; Ru91 8.14 7.80 12.30; Ru100 9.45 10.12 12.28; H185 8.12 4.81 13.36"}, "notes_on_the_results": {"doubts": ["One of the potential's lowest adsorbed complexes reacted as DFT relaxed it, by this step or another, so there may be a way with no barrier.", "At saddle 1 none of the step's own bonds is clearly forming or breaking: each is either well beyond a bond's length or little changed by the unstable mode, in which H186 moves most. So it's either a very loose saddle or that of another motion on the way, such as a group's turning. Values that rest on it are this path's, and a better path may lie lower."]}}], "notes_on_the_results": {"doubts": ["The layer is crowded, in that its weakest molecule gains 1.6 eV less than a lone one in r²SCAN+rVV10. Any one molecule's loss can relieve that, so a fast loss may only thin the layer."]}, "run_times": ["r²SCAN+rVV10 relaxation, with the learned potential PET-MAD choosing the steps, 6 runs (171 to 186 atoms): 251 to 796 s each on 16 vCPUs (AMD EPYC, Intel Xeon).", "r²SCAN+rVV10 single point, with a search for lower electronic states, 12 runs (171 to 186 atoms): 1,824 to 6,269 s each on 16 vCPUs (AMD EPYC, Intel Xeon).", "r²SCAN+rVV10 relaxation of a molecule in the DFT code, with the learned potential PET-MAD choosing the steps, 2 runs (2 to 15 atoms): 15 to 61 s each on 8 vCPUs (AMD EPYC, Intel Xeon).", "r²SCAN+rVV10 single point of a molecule in the DFT code, with a search for lower electronic states, 2 runs (2 to 15 atoms): 15 to 76 s each on 8 vCPUs (AMD EPYC, Intel Xeon).", "search for the step's paths with the learned potential PET-MAD and D3(BJ) (186 atoms): 3,799 s on 32 vCPUs (Intel Xeon).", "r²SCAN+rVV10 search for saddles and their ends in the DFT code, with the learned potential PET-MAD choosing the steps (186 atoms): 15,292 s on 16 vCPUs (Intel Xeon).", "anneals by molecular dynamics, and relaxations with a learned potential, and not DFT (171 atoms): 61 s on one shared H100.", "rev-vdW-DF2 single point, with a search for lower electronic states, 2 runs (171 to 184 atoms): 976 to 1,085 s each on 16 vCPUs (Intel Xeon).", "optB88-vdW single point, with a search for lower electronic states, 2 runs (171 to 184 atoms): 1,405 to 2,495 s each on 16 vCPUs (Intel Xeon).", "RPBE single point, with a search for lower electronic states, 2 runs (171 to 184 atoms): 903 to 2,330 s each on 16 vCPUs (Intel Xeon).", "rev-vdW-DF2 single point of a molecule in the DFT code, with a search for lower electronic states, 2 runs (2 to 15 atoms): 9 to 75 s each on 8 vCPUs (AMD EPYC, Intel Xeon).", "optB88-vdW single point of a molecule in the DFT code, with a search for lower electronic states, 2 runs (2 to 15 atoms): 10 to 78 s each on 8 vCPUs (AMD EPYC, Intel Xeon).", "RPBE single point of a molecule in the DFT code, with a search for lower electronic states, 2 runs (2 to 15 atoms): 5 to 46 s each on 8 vCPUs (AMD EPYC, Intel Xeon).", "rev-vdW-DF2 single points on 6 structures in the DFT code, with a search for lower electronic states (186 atoms): 16,052 s on 16 vCPUs (Intel Xeon).", "optB88-vdW single points on 6 structures in the DFT code, with a search for lower electronic states (186 atoms): 23,381 s on 16 vCPUs (Intel Xeon).", "RPBE single points on 6 structures in the DFT code, with a search for lower electronic states (186 atoms): 5,002 s on 16 vCPUs (Intel Xeon).", "r²SCAN+rVV10 force constants by finite differences in the DFT code, 9 runs (171 to 186 atoms): 760 to 18,429 s each on 16 vCPUs (AMD EPYC, Intel Xeon).", "r²SCAN+rVV10 force constants by finite differences in the DFT code, 2 runs (2 to 15 atoms): 29 to 1,119 s each on 8 vCPUs (AMD EPYC, Intel Xeon)."]}